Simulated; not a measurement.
{"formula": "SrMg3Au3", "space_group": "P6_3/m", "property": "Bader charges", "method": {"name": "r²SCAN, with Bader's analysis of the density", "program": "our DFT code", "known_error": "In our tests on over 100 crystals, our DFT code's and VASP's mean charges of an element differed by 0.01 e in the median, and by about 0.3 e at most, in perchlorates, where our DFT code's match a calculation with all the electrons."}, "notes": ["A Bader charge is not an oxidation state: in a salt it's usually smaller, and in an alloy it also counts how the atoms share the space.", "Our own script averages the atoms' charges, and gives any maximum of the density on a bond between two like atoms of a non-metal or metalloid to those atoms.", "Electrons between the atoms, as in an electride, count as an atom's unless the density has a maximum there.", "The values leave out spin–orbit coupling."], "structure": {"cell": {"a": 9.087, "c": 4.519}, "sites": [["Sr", "2c", "1/3", "2/3", 0.25], ["Mg", "6h", 0.2796, 0.0396, 0.25], ["Au", "6h", 0.4312, 0.3836, 0.25]], "relaxed_in": "r²SCAN", "starting_structure": "a calculated one from the Alexandria database"}, "values": {"mean_charges_e": {"Sr": 1.42, "Mg": 1.42, "Au": -1.89}, "mean_basin_volumes_Å3": {"Sr": 18.1, "Mg": 9.7, "Au": 38.1}}, "ground_state": {"method": "r²SCAN", "program": "our DFT code", "energy_above_hull_meV_per_atom": 80, "magnetic_order": "none"}, "run_times": {"this_property": ["Our DFT code, r²SCAN single point with Bader charges (14 atoms, 396 k-points): 15 s on 16 vCPUs (Intel Xeon)."]}}